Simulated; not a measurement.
{"formula": "Ti5Si3C", "space_group": "P6_3/mcm", "property": "surface energy and work function", "of": {"face": "(0 0 0 1)", "terminations": ["Ti2C, with Ti3Si3 at 1.29 Å beneath it as cut", "Ti3Si3, with Ti2C at 1.29 Å beneath it as cut"]}, "method": {"name": "r²SCAN on a slab", "program": "dft", "known_error": "In our r²SCAN tests, work functions were 0.2 eV too low on average and up to 0.7 (37 faces of 16 crystals), and five elements' mean surface energies within 21% of measurement; compounds' are untested."}, "notes": ["The surface stress is rough: in our test on one face of a metal, it went from 0.8 to 1.9 N/m with the mesh and the thickness.", "The cut breaks 29.1 Ti–Ti (2.58 to 3.21 Å), 25.0 Ti–Si (2.60 to 2.89 Å) and 6.2 Ti–C (2.15 Å) bonds per nm², for the two new faces together.", "The slab's two sides differ, so its energy and stress are their means, and any pair of numbers is in the order of the terminations.", "The slab is bare and stoichiometric. A learned potential (PET-OMat) chose its cut and starting positions, from which r²SCAN relaxed it, with its middle held. A reconstruction may have been missed, and no other thickness was tried."], "caution": "Some of these results are doubtful; see the notes after them.", "values": {"mean_surface_energy_J_per_m2": 2.29, "work_function_eV": [2.67, 4.4], "mean_tensile_surface_stress_averaged_over_directions_N_per_m": -0.1, "outer_atoms_move_out_from_slab_middle_A": [{"Ti": -0.04, "C": -1.02}, {"Ti": -0.19, "Si": -0.01}]}, "structure": {"cell": {"a": 7.448, "c": 5.16}, "sites": [["Ti", "4d", "1/3", "2/3", 0], ["Ti", "6g", 0.2312, 0, 0.25], ["Si", "6g", 0.5932, 0, 0.25], ["C", "2b", 0, 0, 0]], "relaxed_in": "r²SCAN", "starting_structure": "a calculated one from the Materials Project", "slab": {"atoms": 36, "thickness_A": 10.3, "surface_cell": {"a": 7.45, "b": 7.45, "gamma": 120.0}}}, "ground_state": {"method": "r²SCAN", "program": "dft", "energy_above_hull_meV_per_atom": 0, "magnetic_order": "none"}, "notes_on_the_results": {"notes": ["Relaxing forms new C–C bonds of 1.56 Å.", "It moves C atoms by up to 1.0 Å, so the values are of a face that has rearranged, and may no longer end as it was cut.", "Another cut of this face gives 2.24 J/m²."]}, "run_times": {"this_property": ["The learned potential PET-OMat, first guess at the structure, which DFT may not use (18 atoms): 7 s on 4 vCPUs (AMD EPYC).", "The learned potential PET-OMat, screening and relaxations of candidate slabs, 4 runs (at most 112 atoms): from 47 s (1 face) to 4.4 min (12 faces) on 16 vCPUs, summing to 7.4 min.", "r²SCAN relaxation in a fixed cell (36 atoms, 35 k-points, cell with vacuum, 4 steps): 17 s on 16 vCPUs (Intel Xeon Platinum 8488C).", "r²SCAN single point, 4 runs: from 2.1 min (36 atoms, 88 k-points, cell with vacuum) to 10 min (36 atoms, 408 k-points) on 4 vCPUs (Intel Xeon), summing to 16 min.", "r²SCAN relaxation in a fixed cell, 3 runs (cell with vacuum): from 23 s (36 atoms, 25 k-points, 5 steps) to 2.0 min (108 atoms, 12 k-points, 6 steps) on 16 vCPUs, summing to 3.6 min.", "r²SCAN single point, 2 runs: 11 s (18 atoms, 832 k-points) and 21 s (36 atoms, 64 k-points, cell with vacuum) on 16 vCPUs (Intel Xeon).", "r²SCAN single point, 2 runs (cell with vacuum): 5 s (72 atoms, 40 k-points) and 8 s (108 atoms, 24 k-points) on one H100 GPU.", "Together these used 4.3 vCPU-hours and 12 s of an H100.", "These runs were for 4 cuts of its faces together."]}}